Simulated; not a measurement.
{"material": "ZrO2 with Y on 6.25% of the cation sites, Ce on 3.12% of the cation sites and compensating vacancies on 1.56% of the O sites, stress-free", "wanted": "its permittivity, stiffness and piezoelectric constants", "series": ["Fluorite oxides with 2 Y on cation sites, 1 Ce on cation sites and 1 anion vacancy, in a cell of 32 formula units, stress-free: the host changes", "ZrO2 with 2 X on cation sites, 1 Ce on cation sites and 1 anion vacancy, in a cell of 32 formula units, stress-free: the element X changes", "ZrO2 with 2 Y on cation sites, 1 X on cation sites and 1 anion vacancy, in a cell of 32 formula units, stress-free: the element X changes", "ZrO2 with 2n Y on cation sites, n Ce on cation sites and n anion vacancies, in a cell of 32 formula units, stress-free: the number n changes"], "method": "Plane-wave PAW DFT in our DFT code, at 0 K, in a neutral periodic cell of 32 formula units, Zr29Y2CeO63, with a smooth cutoff centred at 570 eV (510 in HSE06). Structures were searched with the learned potential PET-MAD, and relaxed on the forces of r²SCAN+rVV10. The cations are in one fixed quasi-random arrangement. Vacancies and guest anions are on the lowest sites that a search of each stress-free phase found. The search for the tetragonal phase leans against forms in which Hf and Zr lose their eighth bond, so such a form can lie lower. The cell's edges are relaxed and its angles held, but for the monoclinic one. Values in r²SCAN, PBEsol, LDA and HSE06 are each relaxed again in that functional, on its own lattice. Gaps are between the last filled and the first empty level on four k-points that include Γ, after a search for lower electronic states. Optical permittivities and Born charges are by perturbation theory, on k-points that our DFT code refines. The ions' harmonic response, the stiffness and the Berry phases are by finite differences on the k-point (¼, ¼, ¼), and in HSE06 on those four points.", "definitions": "Permittivities are relative and at fixed strain, stiffnesses are at fixed field, and piezoelectric constants are the proper ones. All are those of one domain, with no part from moving walls, hopping defects or a change of phase. Axes 1, 2 and 3 are x, y and z, which lie along or near each cell's a, b and c. In the polar phase a is the long axis, and c points along the polarisation as counted from the fluorite structure. The tetragonal phase has a cell like the fluorite's, and its fourfold axis is that of its largest shift, which is usually a. d33f is along c, with the plane across it clamped. A mean is a third of the trace. The effective polar frequency is that at which one vibration with all the Born charges' strength would give the ions' part of the permittivity. The shifts are means along axis 3, for a field or a strain along it, and linearity is tested only there. Coordinations are Hoppe's effective ones.", "known_errors": ["Mean errors of r²SCAN+rVV10 against measurements at room temperature, with marks that were set beforehand: monoclinic and polar fluorites' static permittivity, 17% on 4 values (mark 25%); bulk yttria-stabilised zirconia's static permittivity, 21% on 4 values (mark 20%) and 44% on 1 change with doping, which misses; doped tetragonal and cubic films' static permittivity, 41% on 6 values (mark 25%), which misses; yttria-stabilised zirconia's optical permittivity, 9% on 1 value (mark 10%).", "For HfO2 and its alloys alone, the sizes were off by these amounts: static permittivity −31 to +145% (8 values).", "For ZrO2 and its alloys alone, the sizes were off by these amounts: static permittivity −11 to +27% (6 values); optical permittivity +9% (1 value).", "Laboratories differ by up to about half on these permittivities. Stiffnesses, piezoelectric constants, strained films and uncompensated vacancies weren't checked against measurements.", "Against denser k-meshes, in one or two doped cells, the semilocal permittivities, stiffnesses and e33 moved by 0.2% at most, and the shears' e by under 2%, but the one k-point splits tetragonal HfO2's two equal principal values by up to 6%.", "In 16 polar cells VASP, along our DFT code's patterns of shifts, differed on average by 2.9% in the ions' part of ε33, 3.7% in e33 and 0.6% in C33.", "In 3 doped hafnias, the standard deviation between two or three quasi-random arrangements was 0 to 2% in the monoclinic phase's mean static permittivity, 1 to 5% in the polar one's, 18 to 39% in the tetragonal one's and 7 to 43% in e33.", "In 5 doped zirconias, the standard deviation between two or three quasi-random arrangements was 0 to 1% in the monoclinic phase's mean static permittivity, 1 to 10% in the polar one's, 2 to 7% in the tetragonal one's and 3 to 32% in e33."], "phases": {"polar orthorhombic (Pca2₁)": {"mean_static_permittivity": {"r²SCAN+rVV10": 26.0, "r²SCAN": 26.8, "PBEsol": 27.5, "LDA": 26.1, "HSE06": 25.8}, "static_permittivity_11_22_33": {"r²SCAN+rVV10": [21.8, 26.9, 29.3], "r²SCAN": [22.3, 28.0, 30.0], "PBEsol": [23.2, 28.9, 30.4], "LDA": [21.9, 27.0, 29.3], "HSE06": [21.5, 26.9, 28.9]}, "mean_optical_permittivity": {"r²SCAN+rVV10": 5.03, "r²SCAN": 5.01, "PBEsol": 5.5, "LDA": 5.48, "HSE06": 4.63}, "e33_C_per_m2": {"r²SCAN+rVV10": -1.47, "r²SCAN": -1.28, "PBEsol": -1.34, "LDA": -1.54, "HSE06": -1.16}, "e31_C_per_m2": {"r²SCAN+rVV10": -1.16, "r²SCAN": -1.43, "PBEsol": -1.0, "LDA": -0.49, "HSE06": -1.49}, "e32_C_per_m2": {"r²SCAN+rVV10": -1.78, "r²SCAN": -1.74, "PBEsol": -1.63, "LDA": -1.59, "HSE06": -1.61}, "e15_C_per_m2": {"r²SCAN+rVV10": -0.13, "r²SCAN": -0.18, "PBEsol": -0.12, "LDA": -0.01, "HSE06": -0.19}, "e24_C_per_m2": {"r²SCAN+rVV10": 0.72, "r²SCAN": 0.72, "PBEsol": 0.78, "LDA": 0.82, "HSE06": 0.65}, "d33_pm_per_V": {"r²SCAN+rVV10": -2.5, "r²SCAN": -1.7, "PBEsol": -2.3, "LDA": -3.4, "HSE06": -1.3}, "d31_pm_per_V": {"r²SCAN+rVV10": -1.0, "r²SCAN": -2.4, "PBEsol": -0.7, "LDA": 1.5, "HSE06": -3.0}, "d32_pm_per_V": {"r²SCAN+rVV10": -3.6, "r²SCAN": -3.2, "PBEsol": -3.4, "LDA": -3.6, "HSE06": -2.7}, "d15_pm_per_V": {"r²SCAN+rVV10": -1.6, "r²SCAN": -2.6, "PBEsol": -1.7, "LDA": -0.1, "HSE06": -2.8}, "d24_pm_per_V": {"r²SCAN+rVV10": 9.2, "r²SCAN": 9.4, "PBEsol": 10.7, "LDA": 10.7, "HSE06": 8.3}, "d33f_pm_per_V": {"r²SCAN+rVV10": -4.03, "r²SCAN": -3.48, "PBEsol": -3.77, "LDA": -4.15, "HSE06": -3.02}, "C11_C22_C33_GPa": {"r²SCAN+rVV10": [353, 372, 369], "r²SCAN": [333, 371, 371], "PBEsol": [341, 362, 359], "LDA": [374, 383, 375], "HSE06": [330, 387, 386]}, "C23_C13_C12_GPa": {"r²SCAN+rVV10": [125, 114, 142], "r²SCAN": [124, 106, 132], "PBEsol": [125, 115, 141], "LDA": [134, 133, 161], "HSE06": [128, 103, 130]}, "C44_C55_C66_GPa": {"r²SCAN+rVV10": [79, 76, 106], "r²SCAN": [77, 71, 102], "PBEsol": [73, 71, 101], "LDA": [77, 79, 108], "HSE06": [80, 69, 103]}, "Hill_bulk_and_shear_moduli_GPa": {"r²SCAN+rVV10": [206, 98], "r²SCAN": [199, 95], "PBEsol": [202, 92], "LDA": [221, 98], "HSE06": [202, 97]}, "gap_eV": {"r²SCAN+rVV10": 2.05, "r²SCAN": 2.03, "PBEsol": 1.81, "LDA": 1.85, "HSE06": 3.77}, "lattice_constants_A": {"r²SCAN+rVV10": [5.285, 5.089, 5.122], "r²SCAN": [5.3, 5.1, 5.136], "PBEsol": [5.269, 5.079, 5.11], "LDA": [5.223, 5.044, 5.071], "HSE06": [5.282, 5.086, 5.121]}, "what_explains_them_in_r²SCAN+rVV10": {"volume_per_cation_site_A3": 34.44, "density_g_per_cm3": 5.983, "by_element": {"Y": {"coordination": 6.8, "bond_A": 2.282, "bader_charge_e": 2.25, "mean_born_charge_e": 4.02, "shift_against_O_pm_per_MV_per_cm": 1.2, "shift_against_O_pm_per_percent_of_strain": -1.54}, "Zr": {"coordination": 6.6, "bond_A": 2.144, "bader_charge_e": 2.69, "mean_born_charge_e": 5.36, "shift_against_O_pm_per_MV_per_cm": 1.04, "shift_against_O_pm_per_percent_of_strain": -1.04}, "Ce": {"coordination": 6.5, "bond_A": 2.27, "bader_charge_e": 2.37, "mean_born_charge_e": 5.3, "shift_against_O_pm_per_MV_per_cm": 1.09, "shift_against_O_pm_per_percent_of_strain": -2.15}, "O": {"coordination": 3.4, "bond_A": 2.152, "bader_charge_e": -1.35, "mean_born_charge_e": -2.68}}, "largest_shear_stress_that_the_held_shape_leaves_GPa": 0.8, "anions'_mean_polar_shift_A": 0.259, "vacancies'_and_guest_anions'_sites": [{"what": "anion vacancy", "bonded_sites": ["Ce", "Zr", "Zr"], "nearest_dopant_A": 2.0}], "effective_polar_frequency_per_cm": 293, "ions'_part_of_the_permittivity_33": {"linear": 24.3, "between fields of ±1 MV/cm": 24.4}, "with_the_ions_clamped": {"e33_C_per_m2": 0.59, "C33_GPa": 413}, "ions'_part_of_e33_C_per_m2": {"linear": -2.06, "between strains of ±0.5%": -2.05}}}, "tetragonal (P4₂/nmc)": {"mean_static_permittivity": {"r²SCAN+rVV10": 39.2, "r²SCAN": 43.8, "PBEsol": 42.1, "LDA": 35.3, "HSE06": 42.2}, "static_permittivity's_principal_values": {"r²SCAN+rVV10": [22.3, 44.4, 51.0], "r²SCAN": [22.1, 51.6, 57.7], "PBEsol": [24.3, 46.9, 55.0], "LDA": [25.1, 36.7, 44.0], "HSE06": [22.4, 49.3, 54.9]}, "mean_optical_permittivity": {"r²SCAN+rVV10": 5.1, "r²SCAN": 5.07, "PBEsol": 5.58, "LDA": 5.58, "HSE06": 4.7}, "Hill_bulk_and_shear_moduli_GPa": {"r²SCAN+rVV10": [194, 65]}, "gap_eV": {"r²SCAN+rVV10": 2.57, "r²SCAN": 2.52, "PBEsol": 2.3, "LDA": 2.35, "HSE06": 4.18}, "lattice_constants_A": {"r²SCAN+rVV10": [5.182, 5.112, 5.12], "r²SCAN": [5.207, 5.123, 5.131], "PBEsol": [5.159, 5.098, 5.108], "LDA": [5.098, 5.06, 5.07], "HSE06": [5.181, 5.104, 5.113]}, "share_of_Hf_and_Zr_with_eight_bonds_of_those_that_vacancies_allow": {"r²SCAN+rVV10": 0.99, "r²SCAN": 0.99, "PBEsol": 0.99, "LDA": 0.99, "HSE06": 0.99}, "what_explains_them_in_r²SCAN+rVV10": {"volume_per_cation_site_A3": 33.91, "density_g_per_cm3": 6.078, "by_element": {"Y": {"coordination": 7.8, "bond_A": 2.316, "bader_charge_e": 2.26, "mean_born_charge_e": 4.01, "shift_against_O_pm_per_MV_per_cm": 0.94}, "Zr": {"coordination": 6.7, "bond_A": 2.157, "bader_charge_e": 2.69, "mean_born_charge_e": 5.43, "shift_against_O_pm_per_MV_per_cm": 1.62}, "Ce": {"coordination": 7.8, "bond_A": 2.317, "bader_charge_e": 2.42, "mean_born_charge_e": 5.35, "shift_against_O_pm_per_MV_per_cm": 0.96}, "O": {"coordination": 3.4, "bond_A": 2.171, "bader_charge_e": -1.35, "mean_born_charge_e": -2.71}}, "largest_shear_stress_that_the_held_shape_leaves_GPa": 0.4, "anions'_mean_tetragonal_shift_along_a_b_c_A": [0.21, 0.03, 0.08], "vacancies'_and_guest_anions'_sites": [{"what": "anion vacancy", "bonded_sites": ["Zr", "Zr", "Zr", "Zr"], "nearest_dopant_A": 4.0}], "effective_polar_frequency_per_cm": 231, "ions'_part_of_the_permittivity_33": {"linear": 39.5, "between fields of ±1 MV/cm": 39.6}}}, "monoclinic (P2₁/c)": {"mean_static_permittivity": {"r²SCAN+rVV10": 20.2, "r²SCAN": 20.6, "PBEsol": 21.1, "LDA": 19.9, "HSE06": 19.8}, "static_permittivity's_principal_values": {"r²SCAN+rVV10": [17.1, 21.1, 22.5], "r²SCAN": [17.5, 21.5, 22.9], "PBEsol": [17.9, 21.9, 23.5], "LDA": [16.9, 20.6, 22.2], "HSE06": [17.1, 20.4, 21.8]}, "mean_optical_permittivity": {"r²SCAN+rVV10": 4.88, "r²SCAN": 4.84, "PBEsol": 5.3, "LDA": 5.3, "HSE06": 4.48}, "Hill_bulk_and_shear_moduli_GPa": {"r²SCAN+rVV10": [167, 87]}, "gap_eV": {"r²SCAN+rVV10": 2.14, "r²SCAN": 2.09, "PBEsol": 1.86, "LDA": 1.9, "HSE06": 3.79}, "lattice_constants_A": {"r²SCAN+rVV10": [5.31, 5.159, 5.246], "r²SCAN": [5.347, 5.182, 5.243], "PBEsol": [5.313, 5.158, 5.227], "LDA": [5.258, 5.114, 5.195], "HSE06": [5.34, 5.178, 5.217]}, "what_explains_them_in_r²SCAN+rVV10": {"angles_deg": [90.0, 90.0, 98.7], "volume_per_cation_site_A3": 35.51, "density_g_per_cm3": 5.803, "by_element": {"Y": {"coordination": 6.7, "bond_A": 2.268, "bader_charge_e": 2.24, "mean_born_charge_e": 3.97, "shift_against_O_pm_per_MV_per_cm": 0.53}, "Zr": {"coordination": 6.6, "bond_A": 2.141, "bader_charge_e": 2.68, "mean_born_charge_e": 5.29, "shift_against_O_pm_per_MV_per_cm": 0.6}, "Ce": {"coordination": 5.9, "bond_A": 2.245, "bader_charge_e": 2.38, "mean_born_charge_e": 5.45, "shift_against_O_pm_per_MV_per_cm": 0.74}, "O": {"coordination": 3.4, "bond_A": 2.15, "bader_charge_e": -1.34, "mean_born_charge_e": -2.65}}, "largest_shear_stress_that_the_held_shape_leaves_GPa": 0.4, "vacancies'_and_guest_anions'_sites": [{"what": "anion vacancy", "bonded_sites": ["Ce", "Zr", "Zr"], "nearest_dopant_A": 2.1}], "effective_polar_frequency_per_cm": 337, "ions'_part_of_the_permittivity_33": {"linear": 16.1, "between fields of ±1 MV/cm": 16.2}}}}, "changes": {"from": "ZrO2, stress-free", "the polar phase's mean static permittivity": {"r²SCAN+rVV10": 1.0, "r²SCAN": 1.0, "PBEsol": 1.1, "LDA": 1.6, "HSE06": 1.0, "methods_agree_on_the_sign": "yes"}, "the polar phase's e33, in C/m²": {"r²SCAN+rVV10": 0.19, "r²SCAN": 0.2, "PBEsol": 0.22, "LDA": 0.24, "HSE06": 0.25, "methods_agree_on_the_sign": "yes"}, "the polar phase's d33 with its plane clamped, in pm/V": {"r²SCAN+rVV10": 0.4, "r²SCAN": 0.42, "PBEsol": 0.52, "LDA": 0.61, "HSE06": 0.54, "methods_agree_on_the_sign": "yes"}, "the tetragonal phase's mean static permittivity": {"r²SCAN+rVV10": -9.5, "r²SCAN": -13.0, "PBEsol": -9.4, "LDA": -4.9, "HSE06": -10.1, "methods_agree_on_the_sign": "yes"}, "the monoclinic phase's mean static permittivity": {"r²SCAN+rVV10": 0.4, "r²SCAN": 0.5, "PBEsol": 0.5, "LDA": 0.4, "HSE06": 0.6, "methods_agree_on_the_sign": "yes"}}, "r²SCAN+rVV10_structure_of_the_polar_phase": {"cell_A": [[10.57, 0.0, 0.0], [0.0, 10.178, 0.0], [0.0, 0.0, 10.245]], "fractional_positions": {"Y": "0.9871 0.9942 0.9976; 0.4941 0.4959 0.4997", "Zr": "0.9860 0.9913 0.5019; 0.0187 0.7574 0.7496; 0.0178 0.7567 0.2508; 0.9842 0.4893 0.0022; 0.9908 0.4912 0.4948; 0.0153 0.2578 0.7499; 0.0171 0.2575 0.2501; 0.7640 0.9879 0.7483; 0.7676 0.9919 0.2542; 0.7404 0.7673 0.0172; 0.7355 0.7620 0.5012; 0.7646 0.4884 0.2515; 0.7333 0.2555 0.0014; 0.7381 0.2509 0.4940; 0.4834 0.9918 0.9979; 0.4842 0.9957 0.4963; 0.4953 0.7636 0.7433; 0.5127 0.7586 0.2479; 0.4838 0.4900 0.0060; 0.5123 0.2547 0.7501; 0.5146 0.2573 0.2504; 0.2597 0.9943 0.7499; 0.2643 0.9915 0.2483; 0.2339 0.7553 0.9993; 0.2339 0.7584 0.4994; 0.2688 0.4893 0.7514; 0.2666 0.4902 0.2518; 0.2328 0.2606 0.0038; 0.2375 0.2591 0.5006", "Ce": "0.7614 0.4946 0.7393", "O": "0.8566 0.8484 0.8726; 0.8840 0.8524 0.6256; 0.8672 0.8549 0.3777; 0.8789 0.8507 0.1326; 0.9267 0.5956 0.8244; 0.8300 0.5929 0.5556; 0.9330 0.5879 0.3124; 0.8118 0.5884 0.0636; 0.8686 0.3480 0.8760; 0.8895 0.3560 0.6199; 0.8678 0.3551 0.3734; 0.8837 0.3584 0.1260; 0.9281 0.0892 0.8046; 0.8138 0.0833 0.5668; 0.9324 0.0917 0.3249; 0.8123 0.0952 0.0807; 0.6128 0.8601 0.8749; 0.6278 0.8942 0.6237; 0.6150 0.8878 0.3761; 0.6333 0.8986 0.1270; 0.6070 0.6443 0.6270; 0.6749 0.6507 0.3362; 0.5737 0.6569 0.0740; 0.6109 0.3890 0.8760; 0.6397 0.3738 0.6237; 0.6234 0.3850 0.3692; 0.6336 0.3911 0.1242; 0.6764 0.1460 0.8295; 0.5660 0.1554 0.5716; 0.6781 0.1515 0.3241; 0.5625 0.1584 0.0713; 0.3584 0.8593 0.8724; 0.3812 0.8634 0.6198; 0.3635 0.8556 0.3714; 0.3875 0.8559 0.1203; 0.4425 0.5944 0.8331; 0.3310 0.6101 0.5906; 0.4276 0.5961 0.3148; 0.3174 0.5903 0.0726; 0.3651 0.3574 0.8773; 0.3825 0.3539 0.6295; 0.3664 0.3548 0.3738; 0.3823 0.3547 0.1266; 0.4317 0.0865 0.8192; 0.3161 0.0923 0.5714; 0.4324 0.0895 0.3194; 0.3171 0.0887 0.0684; 0.1178 0.8863 0.8682; 0.1336 0.8929 0.6224; 0.1146 0.8932 0.3746; 0.1398 0.8854 0.1277; 0.1819 0.6525 0.8241; 0.0726 0.6561 0.5740; 0.1792 0.6536 0.3286; 0.0645 0.6590 0.0703; 0.1150 0.3933 0.8752; 0.1383 0.3955 0.6244; 0.1184 0.3907 0.3736; 0.1340 0.4000 0.1254; 0.1790 0.1569 0.8267; 0.0681 0.1591 0.5711; 0.1837 0.1567 0.3224; 0.0720 0.1687 0.0783"}}, "run_times": ["one phase's search with PET-MAD, and its r²SCAN+rVV10 relaxations in our DFT code, 6 runs (95 atoms): 471 to 2,555 s each on 8 vCPUs (AMD EPYC, Intel Xeon).", "r²SCAN+rVV10 relaxations and responses to fields and strains, for 3 phases, in our DFT code (95 atoms): 2,517 s on 16 vCPUs (AMD EPYC 9R45).", "the phases relaxed again in r²SCAN, in our DFT code, with steps from PET-MAD (95 atoms): 236 s on 8 vCPUs (AMD EPYC).", "r²SCAN relaxations and responses to fields and strains, for 3 phases, in our DFT code (95 atoms): 2,039 s on 16 vCPUs (AMD EPYC).", "the phases relaxed again in PBEsol, in our DFT code, with steps from PET-MAD (95 atoms): 136 s on 8 vCPUs (AMD EPYC).", "PBEsol relaxations and responses to fields and strains, for 3 phases, in our DFT code (95 atoms): 2,696 s on 16 vCPUs (Intel Xeon Platinum 8375C).", "the phases relaxed again in LDA, in our DFT code, with steps from PET-MAD (95 atoms): 506 s on 8 vCPUs (Intel Xeon).", "LDA relaxations and responses to fields and strains, for 3 phases, in our DFT code (95 atoms): 1,826 s on 16 vCPUs (Intel Xeon).", "HSE06 relaxations and responses to fields and strains, for 3 phases, in our DFT code (95 atoms): 23,309 s on 16 vCPUs (Intel Xeon)."]}